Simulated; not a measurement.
{"subject": "InN with Ge on 2.78% of the In sites (8.9×10²⁰ cm⁻³)", "series": ["Dopants on 2.78% of the In sites of InN (8.9×10²⁰ cm⁻³)", "Ge on In in InN"], "host": {"name": "InN", "space_group": "P6_3mc", "conventional_vectors_ang": {"a": [1.774, 3.072, 0.0], "b": [1.774, -3.072, 0.0], "c": [0.0, 0.0, -5.722]}, "about": "Its lattice was relaxed beforehand in our DFT code, with r²SCAN.", "conduction_edge_at": "Γ", "valence_edge_at": "Γ"}, "cell": {"about": "One neutral dopant in a periodic cell with the undoped lattice, so the dopants form an ordered array, all of them substitutional, with no pairs, clusters or compensating defects. It doesn't show whether so much can be dissolved, or how much of it would be active in a real sample. In particular, one neutral dopant can't form a negative DX centre by taking another's electron.", "formula": "In35N36Ge", "nearest_dopants_apart_ang": 10.6, "vectors_ang": [[5.321, -9.217, 0.0], [-5.321, -9.217, 0.0], [0.0, 0.0, -11.444]]}, "structure": {"method": "r²SCAN in VASP 6.6.1 (our patched build), on a k-mesh of 3×3×3, through Γ, with our own optimiser. PBEsol first relaxed 6 starts with no symmetry in a cell of 72 atoms: the dopant on its site, with its neighbours moved out or in, with a bond broken in either of two ways, and shaken. r²SCAN then relaxed the lowest few there, each with the symmetry that it nearly had, and the best once more with no symmetry and a bond stretched. A form with less symmetry is taken only if it's lower by about 0.03 eV. In r²SCAN, a dopant whose valence differs from the replaced atom's began with a moment, and unless one is given lost it, or was lower without it. A hybrid's own relaxation, which wasn't run, might trap a carrier that this leaves free.", "site": "In site, beside 4 N", "point_group": "3m", "keeps_the_site's_symmetry": true, "dopant's_move_ang": 0.01, "bonds_ang": ["N 1.918", "N 1.926", "N 1.926", "N 1.926"], "the_replaced_atom's_bonds_ang": ["N 2.161", "N 2.161", "N 2.161", "N 2.171"], "atoms_near_the_dopant_ang": ["Ge 0.000 0.000 0.000", "N 0.000 0.000 1.918", "N 0.000 1.823 -0.622", "N -1.578 -0.911 -0.622", "N 1.578 -0.911 -0.622", "In 0.000 2.041 2.800", "In -1.768 -1.021 2.800", "In 1.768 -1.021 2.800", "In 0.000 2.013 -2.849", "In -1.744 -1.007 -2.849", "In 1.744 -1.007 -2.849", "In -1.748 -3.062 -0.008", "In 1.778 3.045 -0.008", "In 1.748 -3.062 -0.008", "In 3.526 0.017 -0.008", "In -1.778 3.045 -0.008", "In -3.526 0.017 -0.008", "N 0.000 0.000 -3.593", "N -1.772 -3.073 2.151", "N 1.775 3.071 2.151", "N 1.772 -3.073 2.151", "N 3.547 0.002 2.151", "N -1.775 3.071 2.151", "N -3.547 0.002 2.151", "N 0.000 -4.097 -0.714", "N 3.548 2.048 -0.714", "N -3.548 2.048 -0.714"]}, "lattice_strain": {"method": "r²SCAN in VASP 6.6.1 (our patched build): the doped cell's stress, less the undoped cell's and corrected for the plane waves' cutoff and the forces left on its atoms, over the host's stiffness. This is the strain that would free the cell, to first order, averaged over the dopant's orientations. It includes the free carriers' own effect. The bands below are at the undoped lattice, and the gap's further change is the undoped host's under this strain, in r²SCAN.", "known_error": "Against measured lattices, for 17 dopants in Si, Ge, diamond, GaAs, GaSb and two oxides, the median error in the strain over the dopants' density was 0.25 Å³, or 9%, with every sign right, which passed our check. In those oxides, Nb's in SrTiO₃ was 1% too large, and Sn's in In₂O₃ 37% too small. It has no layered host.", "mean_linear_strain_percent": -0.224, "by_axis_percent": {"across c": -0.268, "along c": -0.137}, "linear_strain_over_the_dopants'_density_ang3": -2.52}, "bands": {"method": "Each method is a self-consistent run in VASP 6.6.1 (our patched build) on the structure above, with a Gaussian smearing of 0.08 eV and no spin–orbit coupling. Our own script unfolds its orbitals by projecting them on the host's Bloch states. A doped cell's band edge is where most of the weight of the host's edge state has gone, so the dopant's own states may lie in the gap beyond it. Where the dopant splits degenerate states, an edge or valley is the mean of those that fold onto one k-point of the cell. Changes are from the same cell with no dopant, and an edge's own shift is against the mean potential at the cores of the host's atoms beyond the dopant's neighbours. A share on an atom is that of the weight within all the atoms' spheres. Carriers count as free where over half of their orbital (or 35%, if that gives a whole number of them) lies on the host's few states nearest the edge, or nearly all on its nearest dozen, and the edge itself holds some. Two filled orbitals that share one such state evenly count as one. The plane waves reach 430 eV, with the PAW files Ge_d_GW, In_d_GW and N_GW. The undoped host's Fermi surface for that many carriers comes from fine k-meshes of its primitive cell, in the same method, at 0 K, and gives the rigid bands' values. The unfolded band's shift and slope at one pair of k-points then give the values with the dopant, and those with the same carriers in a uniform background in its place. Those points lie away from the array's Bragg planes, on HSE06's surface for the nearest of 0.5, 1, 2 or 3 carriers in the cell. An ordered array also slows an orbital just by mixing in the host's states that it folds nearby, as a random alloy wouldn't. So the slope is divided by that which the same mixture of up to 14 of the nearest would have in the rigid bands. The Fermi level and the edges keep the array's repulsion between those states, except among nearly level ones, whose mean is taken. The optical mass is ne²/ε₀ωp², with ωp unscreened, so a measured plasma edge lies lower by about √ε∞. It has no enhancement by phonons. None of these functionals has the carriers' dynamical screening, which narrows a real doped crystal's gap, and only the hybrid has part of their exchange. The absorption edge is the lowest vertical transition that the carriers don't block, whether or not it's allowed, with no excitons or band tails. The band that holds no carriers is taken to shift as its edge does. The array folds host states near the conduction edge onto each other, and the dopant's self-consistent potential mixes them. The scattering potential is the root-mean-square matrix element between those that first become nearly level, about 1.44 eV from the edge and 0.55 Å⁻¹ apart, times the cell's volume. Where a second band is nearly level at the same wavevector, the mean includes the element with it too, which may be zero by symmetry. In the Born approximation the rate of scattering between them goes as its square. It isn't a mobility, and says nothing of scattering between other states. It's left out where the dopant mixes them strongly with further levels.", "known_error": "The masses missed our check against measured plasma energies: for 10 pairs of host and dopant, HSE06's median error was 32%, and the meta-GGAs' 19 to 34%. In HSE06, Mo in In₂O₃ got no mass, and counts as a miss. P in Ge was within 1%, Sn in In₂O₃ about 10% too light, C in GaAs 45% too heavy, and Nb in SrTiO₃ 65% too light. Two labs' masses for Al in ZnO themselves differ by a factor of 1.8. The rise of the absorption edge, or of the Fermi level over the valence edge, missed our check: for 10 donors in oxides and GaN, HSE06's was always above the measured one, by a median of 0.24 eV, or 82%, and the meta-GGAs' by 0.23 to 0.29 eV. It had the right order in 39 of the 41 pairs of one lab's samples that differ by over 0.05 eV. The gap's narrowing by carriers missed our check: for Si in β-Ga₂O₃ and Zn in GaAs, HSE06 gave only about 12% of that inferred from measurements, and the meta-GGAs about 5%. In our tests on F in ZnO and Al in Si, a cutoff of 620 eV with finer grids moved the meta-GGAs' change of gap, Fermi level and mass by at most 1%. For Al in 54 atoms of Si, a finer k-mesh moved HSE06's by 3%, 1% and under 1%. The array's shape matters. For 147 dopants in two shapes of cell, scaled to one concentration, r²SCAN's change of gap differed by a median of 0.012 eV (28% of it), and for one in ten by over 0.04 eV, or more than its own size. Between two shapes of cell, for 120 donors and acceptors in r²SCAN, the dopant's effect on the Fermi level differed by a median of 0.006 eV (2% of its depth), and for one in ten by over 0.04 eV (9%). Its effect on the mass differed by under 4% of the mass for nine in ten.", "HSE06, a screened hybrid": {"k_mesh": "2×2×2, shifted off Γ", "spin": "It was run without spin.", "outcome": "Each dopant gives 1 free electron to the host's conduction band, or 8.9×10²⁰ cm⁻³.", "undoped_gap_eV": 0.66, "gap_change_eV": -0.11, "conduction_edge": {"shift_eV": -0.142, "weight_kept_percent": 98, "on_the_dopant_percent": 1.5}, "valence_edge": {"shift_eV": -0.032, "weight_kept_percent": 94, "on_the_dopant_percent": 0.2}, "free_electrons": {"with_the_dopant": {"fermi_level_above_the_conduction_edge_eV": 1.593, "fermi_level_above_the_valence_edge_eV": 2.144, "absorption_edge's_rise_eV": 1.651, "optical_mass_in_electron_masses": 0.379, "unscreened_plasma_energy_eV": 1.8}, "undoped_in_a_uniform_background": {"gap_change_eV": -0.088, "fermi_level_above_the_conduction_edge_eV": 1.596, "absorption_edge's_rise_eV": 1.675, "optical_mass_in_electron_masses": 0.38, "unscreened_plasma_energy_eV": 1.8}, "undoped_with_rigid_bands": {"fermi_level_above_the_conduction_edge_eV": 1.563, "absorption_edge's_rise_eV": 1.73, "optical_mass_in_electron_masses": 0.383, "optical_mass_by_axis": {"across c": 0.395, "along c": 0.36}, "unscreened_plasma_energy_eV": 1.79, "states_at_the_fermi_level_per_eV_cm3": 1.5e+21}}, "band_at_the_fermi_surface": {"slope_over_the_undoped_band's": 1.01, "with_only_the_seven_nearest_put_down_to_the_array": 1.01, "with_the_array's_own_slowing": 1.01, "weight_kept_percent": 97, "on_the_dopant_percent": 1.1, "mostly_in_its_shell": "s", "on_the_replaced_atom_when_undoped_percent": 1.1}, "scattering_potential_for_electrons_eV_ang3": 39.0}, "r²SCAN, a meta-GGA": {"k_mesh": "4×4×4, shifted off Γ", "spin": "It was run without spin.", "outcome": "Each dopant gives 1 free electron to the host's conduction band, or 8.9×10²⁰ cm⁻³.", "undoped_gap_eV": 0.069, "conduction_edge": {"note": "It isn't well defined, since this method nearly closes the host's gap, so that it mixes with a valence state of the same symmetry."}, "valence_edge": {"shift_eV": -0.028, "weight_kept_percent": 93, "on_the_dopant_percent": 0.2}, "free_electrons": {"with_the_dopant": {"fermi_level_above_the_valence_edge_eV": 1.609, "absorption_edge's_rise_eV": 1.696, "optical_mass_in_electron_masses": 0.426, "unscreened_plasma_energy_eV": 1.7}, "undoped_in_a_uniform_background": {"fermi_level_above_the_conduction_edge_eV": 1.585, "absorption_edge's_rise_eV": 1.725, "optical_mass_in_electron_masses": 0.427, "unscreened_plasma_energy_eV": 1.7}, "undoped_with_rigid_bands": {"fermi_level_above_the_conduction_edge_eV": 1.582, "absorption_edge's_rise_eV": 1.738, "optical_mass_in_electron_masses": 0.426, "optical_mass_by_axis": {"across c": 0.439, "along c": 0.401}, "unscreened_plasma_energy_eV": 1.7, "states_at_the_fermi_level_per_eV_cm3": 1.7e+21}, "rigid_bands'_change_with_spin_orbit_coupling": {"fermi_level's_depth_eV": -0.002, "optical_mass_percent": 0}}, "band_at_the_fermi_surface": {"slope_over_the_undoped_band's": 1.0, "with_only_the_seven_nearest_put_down_to_the_array": 1.0, "with_the_array's_own_slowing": 1.0, "weight_kept_percent": 97, "on_the_dopant_percent": 1.0, "mostly_in_its_shell": "s", "on_the_replaced_atom_when_undoped_percent": 1.1}}, "TASK, a meta-GGA made for band gaps": {"k_mesh": "4×4×4, shifted off Γ", "spin": "It was run without spin.", "outcome": "Each dopant gives 1 free electron to the host's conduction band, or 8.9×10²⁰ cm⁻³.", "undoped_gap_eV": 0.585, "gap_change_eV": -0.071, "conduction_edge": {"shift_eV": -0.101, "weight_kept_percent": 98, "on_the_dopant_percent": 1.6}, "valence_edge": {"shift_eV": -0.03, "weight_kept_percent": 93, "on_the_dopant_percent": 0.1}, "free_electrons": {"with_the_dopant": {"fermi_level_above_the_conduction_edge_eV": 1.541, "fermi_level_above_the_valence_edge_eV": 2.055, "absorption_edge's_rise_eV": 1.631, "optical_mass_in_electron_masses": 0.39, "unscreened_plasma_energy_eV": 1.78}, "undoped_in_a_uniform_background": {"gap_change_eV": -0.047, "fermi_level_above_the_conduction_edge_eV": 1.546, "absorption_edge's_rise_eV": 1.66, "optical_mass_in_electron_masses": 0.39, "unscreened_plasma_energy_eV": 1.77}, "undoped_with_rigid_bands": {"fermi_level_above_the_conduction_edge_eV": 1.53, "absorption_edge's_rise_eV": 1.69, "optical_mass_in_electron_masses": 0.39, "optical_mass_by_axis": {"across c": 0.403, "along c": 0.366}, "unscreened_plasma_energy_eV": 1.77, "states_at_the_fermi_level_per_eV_cm3": 1.5e+21}}, "band_at_the_fermi_surface": {"slope_over_the_undoped_band's": 1.0, "with_only_the_seven_nearest_put_down_to_the_array": 1.0, "with_the_array's_own_slowing": 1.0, "weight_kept_percent": 97, "on_the_dopant_percent": 1.2, "mostly_in_its_shell": "s", "on_the_replaced_atom_when_undoped_percent": 1.1}, "scattering_potential_for_electrons_eV_ang3": 40.0}, "LAK, a meta-GGA made for gaps and bonding": {"k_mesh": "4×4×4, shifted off Γ", "spin": "It was run without spin.", "outcome": "Each dopant gives 1 free electron to the host's conduction band, or 8.9×10²⁰ cm⁻³.", "undoped_gap_eV": 0.349, "gap_change_eV": -0.054, "conduction_edge": {"shift_eV": -0.08, "weight_kept_percent": 98, "on_the_dopant_percent": 1.4}, "valence_edge": {"shift_eV": -0.026, "weight_kept_percent": 93, "on_the_dopant_percent": 0.1}, "free_electrons": {"with_the_dopant": {"fermi_level_above_the_conduction_edge_eV": 1.523, "fermi_level_above_the_valence_edge_eV": 1.818, "absorption_edge's_rise_eV": 1.621, "optical_mass_in_electron_masses": 0.413, "unscreened_plasma_energy_eV": 1.73}, "undoped_in_a_uniform_background": {"gap_change_eV": -0.018, "fermi_level_above_the_conduction_edge_eV": 1.523, "absorption_edge's_rise_eV": 1.658, "optical_mass_in_electron_masses": 0.413, "unscreened_plasma_energy_eV": 1.72}, "undoped_with_rigid_bands": {"fermi_level_above_the_conduction_edge_eV": 1.516, "absorption_edge's_rise_eV": 1.668, "optical_mass_in_electron_masses": 0.413, "optical_mass_by_axis": {"across c": 0.425, "along c": 0.391}, "unscreened_plasma_energy_eV": 1.72, "states_at_the_fermi_level_per_eV_cm3": 1.6e+21}}, "band_at_the_fermi_surface": {"slope_over_the_undoped_band's": 1.0, "with_only_the_seven_nearest_put_down_to_the_array": 1.0, "with_the_array's_own_slowing": 1.0, "weight_kept_percent": 97, "on_the_dopant_percent": 1.1, "mostly_in_its_shell": "s", "on_the_replaced_atom_when_undoped_percent": 1.1}, "scattering_potential_for_electrons_eV_ang3": 38.0}, "agreement": "The methods agree on the number of free carriers. At the undoped lattice the gap narrows in HSE06, TASK and LAK. Against the rigid bands', the optical mass changes by no more than 8% in HSE06, r²SCAN, TASK and LAK."}, "run_times": ["PBEsol relaxation of a doped cell in VASP, 6 runs (72 atoms): 203 to 453 s each on 8 vCPUs (AMD EPYC).", "r²SCAN relaxation of a doped cell in VASP, 2 runs (72 atoms): 2,092 to 6,171 s each on 32 vCPUs (AMD EPYC).", "r²SCAN bands of the doped cell in VASP (72 atoms): 1,800 s on 32 vCPUs (AMD EPYC).", "r²SCAN stress of the doped cell in VASP (72 atoms): 1,996 s on 32 vCPUs (Intel Xeon).", "r²SCAN stress of the undoped cell in VASP (72 atoms): 1,337 s on 32 vCPUs (Intel Xeon).", "r²SCAN bands of the undoped cell in VASP (72 atoms): 883 s on 32 vCPUs (AMD EPYC).", "r²SCAN bands of the undoped cell with carriers in a uniform background in VASP (72 atoms): 2,046 s on 32 vCPUs (Intel Xeon).", "TASK bands of the doped cell in VASP (72 atoms): 1,105 s on 32 vCPUs (Intel Xeon).", "TASK bands of the undoped cell in VASP (72 atoms): 751 s on 32 vCPUs (AMD EPYC).", "TASK bands of the undoped cell with carriers in a uniform background in VASP (72 atoms): 1,381 s on 32 vCPUs (AMD EPYC).", "LAK bands of the doped cell in VASP (72 atoms): 1,225 s on 32 vCPUs (AMD EPYC).", "LAK bands of the undoped cell in VASP (72 atoms): 1,114 s on 32 vCPUs (AMD EPYC).", "LAK bands of the undoped cell with carriers in a uniform background in VASP (72 atoms): 756 s on 32 vCPUs (Intel Xeon).", "HSE06 bands of the doped cell in VASP (72 atoms): 9,411 s on 32 vCPUs (AMD EPYC).", "HSE06 bands of the undoped cell in VASP (72 atoms): 12,680 s on 32 vCPUs (Intel Xeon).", "HSE06 bands of the undoped cell with carriers in a uniform background in VASP (72 atoms): 7,656 s on 32 vCPUs (Intel Xeon)."]}